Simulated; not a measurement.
{"formula": "PbSnH2Cl8", "space_group": "C2/m", "property": "orbital make-up of the electronic states", "method": {"name": "r²SCAN+rVV10, with Löwdin's projections of the states", "program": "our DFT code", "known_error": "In our tests on 61 crystals, our DFT code and VASP agreed within 0.05 eV on a centre and 1 point on a share nine times in ten, but another choice of orbitals often changes a share by 10 to 60% of itself, and typically moves a centre by 0.1 eV, or by 0.3 for an early metal's d and 0.7 for a metal's p."}, "notes": ["Our DFT code projects the states on free atoms' orbitals, made orthogonal by Löwdin's method, and our own script averages over energy, so counts and shares are approximate.", "A shell's centre is the mean energy of the middle 80% of its filled states, over all its element's atoms, and its marks are the means around their 10% and 90% points. Its count includes its share of the bonds, so a formally empty shell has one too.", "Energies are from the valence-band top, and states are counted down to −12 eV, or −17 for Pb 6s, Pb 6p, Sn 5s, Sn 5p and Cl 3p. A shell may have gaps between its marks, so its centre is a mean and needn't be a level. Weight in a distant band can pull a mark far out, and the centre too.", "The shares of the highest filled and the lowest empty state are means over any states that are degenerate with them. Those within 0.3 eV can differ, since a flatter band nearby can outweigh that state.", "The rest of the states lies in shells that aren't named, such as most elements' outer s, or in no orbital, as between the atoms.", "These states are calculated without spin–orbit coupling, which would split Pb 6p and Sn 5p.", "The remaining notes are on the crystal's structure and ground state.", "Without spin–orbit coupling, the gap in r²SCAN+rVV10 of a halide of Tl or Pb is typically about 10% too narrow."], "structure": {"cell": {"a": 10.275, "b": 7.369, "c": 7.973, "beta": 95.19}, "sites": [["Pb", "2a", 0, 0, 0], ["Sn", "2c", 0, 0, 0.5], ["H", "4i", 0.268, 0, 0.7879], ["Cl", "4i", 0.235, 0, 0.5299], ["Cl", "4i", 0.2885, 0, 0.9561], ["Cl", "8j", 0.0008, 0.2405, 0.7174]], "relaxed_in": "r²SCAN+rVV10", "starting_structure": "a calculated one from the Alexandria database"}, "values": {"filled_shells": {"Pb 6s": {"electrons_per_atom": 2.0, "centre_eV": -5.95, "lower_mark_eV": -7.2, "upper_mark_eV": -0.4}, "Pb 6p": {"electrons_per_atom": 1.2, "centre_eV": null, "lower_mark_eV": null, "upper_mark_eV": -1.7}, "Sn 5s": {"electrons_per_atom": 1.1, "centre_eV": -7.99, "lower_mark_eV": -14.8, "upper_mark_eV": -6.1}, "Sn 5p": {"electrons_per_atom": 1.8, "centre_eV": null, "lower_mark_eV": null, "upper_mark_eV": -3.0}, "H 1s": {"electrons_per_atom": 0.5, "centre_eV": -5.41, "lower_mark_eV": -5.7, "upper_mark_eV": -5.1}, "Cl 3p": {"electrons_per_atom": 5.4, "centre_eV": -1.78, "lower_mark_eV": -4.5, "upper_mark_eV": -0.5}}, "shares_within_0.3_eV_of_the_valence_band_top_percent": {"Cl 3p": 91, "Pb 6s": 9, "the rest": 1}, "shares_within_0.3_eV_of_the_conduction_band_bottom_percent": {"Cl 3p": 50, "Sn 5s": 43, "Pb 6p": 1, "the rest": 6}, "shares_of_the_highest_filled_state_percent": {"Cl 3p": 82, "Pb 6s": 17, "the rest": 1}, "shares_of_the_lowest_empty_state_percent": {"Cl 3p": 49, "Sn 5s": 42, "Pb 6p": 1, "the rest": 8}}, "ground_state": {"method": "r²SCAN+rVV10", "program": "our DFT code", "energy_above_hull_meV_per_atom": 18, "magnetic_order": "none"}, "notes_on_the_results": {"notes": ["Part of Pb 6p lies far down, among the s bands, which pull its lower mark down to −14.5 eV, and can pull its centre too, which comes out at −4.13 eV, so neither is given as a value.", "Part of Sn 5p lies far down, among the s bands, which pull its lower mark down to −14.2 eV, and can pull its centre too, which comes out at −7.12 eV, so neither is given as a value.", "The remaining notes are on the crystal's structure and ground state.", "The crystal's relaxation began in space group P-1 with 12 atoms in the primitive cell, and ended within 0.03 Å of the higher symmetry of space group C2/m."]}, "run_times": {"this_property": ["Our DFT code, r²SCAN+rVV10 single point with density of states (12 atoms, 100 k-points, 700-point k-mesh for the density of states): 54 s on 16 vCPUs (Intel Xeon)."]}}